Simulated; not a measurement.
{"formula": "Pd8Ga2Ge", "space_group": "C2/m", "property": "plasma frequency and Fermi velocity", "method": {"name": "r²SCAN", "program": "The DFT code and BoltzTraP2 26.3.1", "known_error": "In our tests on 28 metals, its plasma frequencies missed the measured ones by 13% in the median and were mostly too high, most of all in the magnets Fe and FeSn, at 1.7 and 2.6 times the measured."}, "notes": ["BoltzTraP2 interpolated the bands from 2684 irreducible k-points. The sums over the Fermi surface are at 300 K, without spin–orbit coupling. The plasma frequency is Drude's, unscreened. All electrons are taken to have one mean free path λ, which isn't calculated. Correlations that make electrons heavier are left out."], "values": {"plasma_frequency_eV": 4.0, "rms_fermi_velocity_1e5_m_per_s": 5.25, "resistivity_times_mean_free_path_1e-16_ohm_m2": 17.1, "lowest_plasma_frequency_eV": 3.7, "highest_plasma_frequency_eV": 4.4, "resistivity_times_mean_free_path_along_best_axis_1e-16_ohm_m2": 14.4, "resistivity_times_mean_free_path_along_worst_axis_1e-16_ohm_m2": 20.5}, "structure": {"cell": {"a": 15.256, "b": 4.068, "c": 5.595, "beta": 106.19}, "sites": [["Pd", "4i", 0.0984, 0, 0.4445], ["Pd", "4i", 0.1577, 0, 0.9689], ["Pd", "4i", 0.2886, 0, 0.6914], ["Pd", "4i", 0.4758, 0, 0.2378], ["Ga", "4i", 0.3173, 0, 0.2811], ["Ge", "2a", 0, 0, 0]], "relaxed_in": "r²SCAN", "starting_structure": "a calculated one from the Alexandria database"}, "ground_state": {"method": "r²SCAN", "program": "dft", "energy_above_hull_meV_per_atom": 31, "magnetic_order": "none"}, "notes_on_the_results": {"notes": ["The plasma frequency is 4.40 eV along b, 3.87 at 13° from a and 3.70 at 13° from the normal to the ab plane, with a root mean square of 4.00. On their own k-mesh, these sums have 0.34 states per eV and atom at the Fermi level.", "The resistivity times λ is 14.4 × 10⁻¹⁶ Ω m² along b, 17.4 at 9° from a and 20.5 at 9° from the normal to the ab plane, with a harmonic mean of 17.1."]}, "run_times": {"this_property": ["r²SCAN single point with band energies, 10 runs (11 atoms, 280 k-points): from 14 s (bands at 137 k-points) to 31 s (bands at 895 k-points) on 16 vCPUs (AMD EPYC), summing to 3.8 min.", "BoltzTraP2, band interpolation and Boltzmann transport, 4 runs (11 atoms, 5 bands): from 6 s (137 irreducible k-points) to 45 s (2,684 irreducible k-points) on 4 vCPUs (AMD EPYC), summing to 67 s.", "Together these used 64 vCPU-minutes."]}}